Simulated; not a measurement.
{"formula": "CsSeO2Cl", "space_group": "P2_1/m", "property": "electric field gradients and quadrupole couplings", "method": {"name": "r²SCAN", "program": "dft", "known_error": "In our tests on 74 crystals, 83 quadrupole couplings of various elements lay typically 10% from the measured ones, and within 25% four times in five, though small ones can be far off."}, "notes": ["The gradients are for atoms at rest. Vzz is the tensor's principal value of largest size. A coupling is the size of eQVzz/h, for the isotope's tabulated quadrupole moment Q (Stone, IAEA, INDC(NDS)-0833, 2021).", "The remaining notes are on the crystal's structure and ground state.", "The gap in r²SCAN is typically 20 to 30% too narrow, by our tests."], "caution": "Some of these results are doubtful; see the notes after them.", "values": {"sites": {"Cs": {"Vzz_1e21_V_per_m2": -2.89, "asymmetry": 0.47, "isotope": "133Cs", "quadrupole_coupling_size_MHz": 0.239, "highest_NQR_line_MHz": 0.05}, "Se": {"Vzz_1e21_V_per_m2": -33.5, "asymmetry": 0.66}, "Cl": {"Vzz_1e21_V_per_m2": 14.7, "asymmetry": 0.07, "Vzz_axis": "towards a neighbouring Se", "isotope": "35Cl", "quadrupole_coupling_size_MHz": 29.0, "highest_NQR_line_MHz": 14.5}, "O": {"Vzz_1e21_V_per_m2": 11.6, "asymmetry": 0.81, "isotope": "17O", "quadrupole_coupling_size_MHz": 7.19, "highest_NQR_line_MHz": 1.96}}}, "structure": {"cell": {"a": 5.33, "b": 6.258, "c": 8.152, "beta": 99.07}, "sites": [["Cs", "2e", 0.2083, 0.25, 0.3184], ["Se", "2e", 0.3157, 0.25, 0.8066], ["Cl", "2e", 0.7917, 0.25, 0.9028], ["O", "4f", 0.2889, 0.0393, 0.6862]], "relaxed_in": "r²SCAN", "starting_structure": "a calculated one from the Open Quantum Materials Database"}, "ground_state": {"method": "r²SCAN", "program": "dft", "energy_above_hull_meV_per_atom": 0, "magnetic_order": "none"}, "notes_on_the_results": {"notes": ["By Löwdin's projections, Cl's p orbital along the axis of Vzz holds 1.63 electrons, and the two across it 1.90 each on average. These counts move charge from anions to cations, so they compare only between sites with like neighbours, and to about 0.03 electron. In our tests such counts followed large changes of a gradient, but not always those of about 10%.", "Where the asymmetry is near 1, Vzz's sign and axis say little."]}, "run_times": {"this_property": ["r²SCAN single point with electric field gradients (10 atoms, 140 k-points): 19 s on 4 vCPUs (Intel Xeon).", "r²SCAN single point (10 atoms, 140 k-points): 20 s on 4 vCPUs (Intel Xeon).", "Together these used 2.6 vCPU-minutes."]}}